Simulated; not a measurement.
{"formula": "NaCd2InTe4", "space_group": "I-42m", "property": "band gap", "method": {"name": "HSE06, without phonons or spin–orbit coupling, but for the values that name the coupling", "program": "dft", "known_error": "In our tests on 150 semiconductors to which it gave 1 to 4 eV, HSE06 missed the measured gap by 0.3 eV on average, and was up to about 1 eV too narrow in ionic ones."}, "notes": ["The change that spin–orbit coupling makes to the gap is from HSE06 made self-consistent with it.", "In our tests on 16 gaps under 4 eV, HSE06 with the coupling was 0.2 eV narrower than measured on average, and it can be 1 eV narrower in an ionic crystal."], "values": {"band_gap_eV": 1.76, "gap_type": "direct", "valence_top_at": "Γ", "conduction_bottom_at": "Γ", "least_direct_gap_eV": 1.76, "band_gap_with_spin_orbit_eV": 1.5, "least_direct_gap_with_spin_orbit_eV": 1.5}, "structure": {"cell": {"a": 6.732, "c": 12.715}, "sites": [["Na", "2a", 0, 0, 0], ["Cd", "4d", 0, 0.5, 0.25], ["In", "2b", 0, 0, 0.5], ["Te", "8i", 0.238, 0.238, 0.3716]], "relaxed_in": "r²SCAN+rVV10", "starting_structure": "a calculated one, made by putting other elements into a structure from the Materials Project or the Crystallography Open Database and relaxing it with the learned potential PET-OMat"}, "ground_state": {"method": "r²SCAN+rVV10", "program": "dft", "energy_above_hull_meV_per_atom": 27, "band_gap_eV": 1.38, "band_gap_with_spin_orbit_eV": 1.15, "magnetic_order": "none"}, "run_times": {"this_property": ["HSE06 single point with band energies (8 atoms, 75 k-points, bands at 1 k-point): 21 s on 16 vCPUs (Intel Xeon 6975P-C).", "HSE06 single point (8 atoms, 16 k-points): 10 s on 16 vCPUs (AMD EPYC).", "HSE06+SOC single point (8 atoms, 16 k-points): 50 s on 16 vCPUs (Intel Xeon).", "Together these used 22 vCPU-minutes."]}}